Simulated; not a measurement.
{"formula": "CaGe2", "space_group": "R-3m", "property": "surface energy and work function", "of": {"face": "(1 0 -1 1)", "termination": "Ge, with Ca at 0.68 Å beneath it as cut"}, "method": {"name": "r²SCAN on a slab", "program": "dft", "known_error": "In our r²SCAN tests, work functions were 0.2 eV too low on average and up to 0.7 (37 faces of 16 crystals), and five elements' mean surface energies within 21% of measurement; compounds' are untested."}, "notes": ["The surface stress is rough: in our test on one face of a metal, it went from 0.8 to 1.9 N/m with the mesh and the thickness.", "The cut breaks 9.4 Ca–Ge (3.09 Å) and 4.7 Ge–Ge (2.54 Å) bonds per nm², for the two new faces together.", "The slab is bare and stoichiometric. A learned potential (PET-OMat) chose its cut and starting positions, from which r²SCAN relaxed it. A reconstruction may have been missed, and no other thickness was tried."], "structure": {"cell": {"a": 3.974, "c": 15.719}, "sites": [["Ca", "3a", 0, 0, 0], ["Ge", "6c", 0, 0, 0.2015]], "relaxed_in": "r²SCAN", "starting_structure": "a calculated one from the Materials Project", "slab": {"atoms": 15, "thickness_A": 16.8, "surface_cell": {"a": 3.97, "b": 5.72, "gamma": 110.3}}}, "values": {"surface_energy_J_per_m2": 0.89, "work_function_eV": 4.07, "tensile_surface_stress_averaged_over_directions_N_per_m": 0.3, "outer_atoms_move_out_from_slab_middle_A": {"Ge": -0.12}}, "ground_state": {"method": "r²SCAN", "program": "dft", "energy_above_hull_meV_per_atom": 0, "magnetic_order": "none"}, "run_times": {"this_property": ["The learned potential PET-OMat, first guess at the structure, which DFT may not use (3 atoms): 17 s on 4 vCPUs (AMD EPYC).", "The learned potential PET-OMat, screening and relaxations of candidate slabs, 3 runs (at most 112 atoms): from 22 s (1 face) to 1.8 min (12 faces) on 16 vCPUs, summing to 2.6 min.", "r²SCAN relaxation in a fixed cell, 4 runs (cell with vacuum): from 10 s (9 atoms, 100 k-points, 4 steps) to 41 s (36 atoms, 25 k-points, 5 steps) on 16 vCPUs (AMD EPYC), summing to 1.7 min.", "r²SCAN single point, 5 runs: from 18 s (6 atoms, 1,456 k-points) to 50 s (36 atoms, 49 k-points, cell with vacuum) on 16 vCPUs (AMD EPYC), summing to 2.3 min.", "r²SCAN single point, 3 runs: from 22 s (9 atoms, 196 k-points, cell with vacuum) to 49 s (3 atoms, 3,920 k-points) on 4 vCPUs (AMD EPYC), summing to 93 s.", "r²SCAN single point with band energies (18 atoms, 112 k-points, bands at 26 k-points, cell with vacuum): 36 s on 16 vCPUs (AMD EPYC).", "Together these used 2.1 vCPU-hours.", "These runs were for 4 cuts of its faces together."]}}